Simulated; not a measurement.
{"formula": "ScIn3F6", "space_group": "Fmmm", "property": "spin–orbit splittings at the band edges", "method": {"name": "r²SCAN with spin–orbit coupling", "program": "dft", "known_error": "In our tests on 11 semiconductors with no atom heavier than tellurium, r²SCAN's split-off energies were typically 5% under the measured ones (in Carrier and Wei, arXiv:cond-mat/0403409), while its gaps are usually too narrow, and its spin splittings have had only one test against measurement (Sakano et al., arXiv:1205.3005)."}, "notes": ["The bands, and so the gap, were made self-consistent with spin–orbit coupling, with no atom moved.", "The crystal has an inversion, which with time reversal keeps every level twofold, so no band's spins are split.", "Coordinates of k are in the reciprocal axes of the conventional cell.", "The remaining notes are on the crystal's structure and ground state.", "The gap of a halide in r²SCAN is typically 25 to 35% too narrow, by our tests."], "structure": {"cell": {"a": 7.647, "b": 9.018, "c": 11.025}, "sites": [["Sc", "4a", 0, 0, 0], ["In", "4b", 0, 0, 0.5], ["In", "8f", 0.25, 0.25, 0.25], ["F", "8h", 0, 0.2222, 0], ["F", "16n", 0.1889, 0, 0.1289]], "relaxed_in": "r²SCAN", "starting_structure": "a calculated one from the Alexandria database"}, "values": {"r²SCAN_gap_without_the_coupling_eV": 1.51, "r²SCAN_gap_with_the_coupling_eV": 1.49, "valence_top_at": "near k = (0.42, 0.29, 0)", "conduction_bottom_at": "near k = (0, 0.34, 1)", "valence_spin_splitting_meV": 0, "valence_spin_splitting_coefficient_α_eV_Å": 0, "conduction_spin_splitting_meV": 0, "conduction_spin_splitting_coefficient_α_eV_Å": 0}, "ground_state": {"method": "r²SCAN", "program": "dft", "energy_above_hull_meV_per_atom": 133, "magnetic_order": "none"}, "notes_on_the_results": {"notes": ["Without the coupling, neither edge is a threefold level that lies clear of the other bands, so no split-off energy is given."]}, "run_times": {"this_property": ["r²SCAN+SOC single point with band energies (10 atoms, 4×4×4 k-mesh, with a search for the band edges over many further k-points): 12 s on 16 vCPUs (AMD EPYC)."]}}